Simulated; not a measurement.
{"formula": "Ba2SnAs2", "space_group": "P2_1/c", "property": "Mössbauer parameters", "of": {"nucleus": "119Sn"}, "method": {"name": "r²SCAN+rVV10", "program": "dft", "known_error": "In our tests its isomer shifts missed 27 measured ones by 0.12 mm/s on average, and its splittings were typically a quarter off, and too large for tin(II)."}, "notes": ["The parameters are for atoms at rest. Velocities are for the γ ray of 23.87 keV. The splitting has the sign of eQVzz, for the excited level's tabulated quadrupole moment Q of −132 mb (Stone, IAEA, INDC(NDS)-0833, 2021).", "The isomer shift is against CaSnO₃ or SnO₂, from the density at the nucleus by a straight line that is fitted to the measured shifts of 27 sites. How well it ranks similar crystals hasn't been tested.", "Spin–orbit coupling is left out, which can move the gradients at and beside Sn. In our tests it moved some heavy elements' by next to nothing, and Bi's in Bi₂Se₃ by over half."], "caution": "The crystal's structure or ground state is in some doubt; see the notes after the results.", "values": {"sites": {"Sn": {"isomer_shift_mm_per_s": 2.17, "quadrupole_splitting_mm_per_s": -1.74, "Vzz_1e21_V_per_m2": 19.8, "asymmetry": 0.59, "Vzz_axis": "at 87° to its shortest bond (to As)"}}}, "structure": {"cell": {"a": 8.941, "b": 9.79, "c": 7.849, "beta": 105.09}, "sites": [["Ba", "4e", 0.0084, 0.1351, 0.2575], ["Ba", "4e", 0.4569, 0.6584, 0.0883], ["Sn", "4e", 0.3481, 0.0544, 0.9885], ["As", "4e", 0.2203, 0.6134, 0.6629], ["As", "4e", 0.2428, 0.1144, 0.6567]], "relaxed_in": "r²SCAN+rVV10", "starting_structure": "a calculated one from the Open Quantum Materials Database"}, "ground_state": {"method": "r²SCAN+rVV10", "program": "dft", "energy_above_hull_meV_per_atom": 12, "magnetic_order": "none"}, "notes_on_the_results": {"notes": ["By Löwdin's projections, Sn's valence shell holds 1.36 s and 2.43 p electrons, of which the p orbital along the axis of Vzz holds 0.75 electrons, and the two across it 0.84 each on average. These counts move charge from anions to cations, so they compare only between sites with like neighbours, and to about 0.03 electron. In our tests an imbalance of under 0.2 electron followed the gradient poorly. In a few test crystals an s electron was worth about +3.6 mm/s of shift, and a p electron −0.4.", "The remaining notes are on the crystal's structure and ground state.", "At its size, the gap in r²SCAN+rVV10 is typically 20 to 40% too narrow, by our tests, and can be under half the real one."]}, "run_times": {"this_property": ["r²SCAN+rVV10 single point with electric field gradients (20 atoms, 60 k-points): 26 s on 16 vCPUs (AMD EPYC).", "r²SCAN+rVV10 single point (20 atoms, 60 k-points): 28 s on 16 vCPUs (AMD EPYC).", "Together these used 14 vCPU-minutes."]}}